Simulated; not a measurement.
{"formula": "C9H14F5PSe", "space_group": "P-1", "property": "orbital make-up of the electronic states", "method": {"name": "r²SCAN+rVV10, with Löwdin's projections of the states", "program": "our DFT code", "known_error": "In our tests on 61 crystals, our DFT code and VASP agreed within 0.05 eV on a centre and 1 point on a share nine times in ten, but another choice of orbitals often changes a share by 10 to 60% of itself, and typically moves a centre by 0.1 eV, or by 0.3 for an early metal's d and 0.7 for a metal's p."}, "notes": ["Our DFT code projects the states on free atoms' orbitals, made orthogonal by Löwdin's method, and our own script averages over energy, so counts and shares are approximate.", "A shell's centre is the mean energy of the middle 80% of its filled states, over all its element's atoms, and its marks are the means around their 10% and 90% points. Its count includes its share of the bonds, so a formally empty shell has one too.", "Energies are from the valence-band top, and states are counted down to −12 eV. A shell may have gaps between its marks, so its centre is a mean and needn't be a level. Weight in a distant band can pull a mark far out, and the centre too.", "The shares of the highest filled and the lowest empty state are means over any states that are degenerate with them. Those within 0.3 eV can differ, since a flatter band nearby can outweigh that state.", "The rest of the states lies in shells that aren't named, such as most elements' outer s, or in no orbital, as between the atoms.", "These states are calculated without spin–orbit coupling, which would split Se 4p.", "The remaining notes are on the crystal's structure and ground state.", "In a crystal of molecules, the gap in r²SCAN+rVV10 was typically 35 to 45% narrower than by G₀W₀ in our tests."], "caution": "Some of these results are doubtful; see the notes after them.", "structure": {"cell": {"a": 6.869, "b": 7.568, "c": 12.251, "alpha": 77.03, "beta": 78.41, "gamma": 73.89}, "sites": [["C", "2i", 0.0323, 0.2572, 0.0501], ["C", "2i", 0.0869, 0.2429, 0.3617], ["C", "2i", 0.1072, 0.6036, 0.6573], ["C", "2i", 0.1576, 0.1886, 0.1282], ["C", "2i", 0.1917, 0.7367, 0.9422], ["C", "2i", 0.2734, 0.3243, 0.3443], ["C", "2i", 0.3833, 0.9142, 0.284], ["C", "2i", 0.3938, 0.8121, 0.4061], ["C", "2i", 0.4401, 0.7777, 0.2017], ["H", "2i", 0.0663, 0.1644, 0.4486], ["H", "2i", 0.089, 0.5179, 0.7415], ["H", "2i", 0.1344, 0.5115, 0.5959], ["H", "2i", 0.241, 0.6599, 0.6473], ["H", "2i", 0.2385, 0.4315, 0.3969], ["H", "2i", 0.308, 0.3919, 0.2566], ["H", "2i", 0.289, 0.72, 0.4306], ["H", "2i", 0.3266, 0.6955, 0.2163], ["H", "2i", 0.3557, 0.9068, 0.467], ["H", "2i", 0.4105, 0.2197, 0.368], ["H", "2i", 0.4525, 0.8482, 0.1135], ["H", "2i", 0.4116, 0.3176, 0.7851], ["H", "2i", 0.4508, 0.2738, 0.5877], ["H", "2i", 0.487, 0.0077, 0.2609], ["P", "2i", 0.1243, 0.064, 0.275], ["Se", "2i", 0.1043, 0.0861, 0.6857], ["F", "2i", 0.1093, 0.3327, 0.9467], ["F", "2i", 0.2196, 0.9, 0.9538], ["F", "2i", 0.2694, 0.6059, 0.0262], ["F", "2i", 0.3014, 0.6934, 0.8445], ["F", "2i", 0.3509, 0.2084, 0.0926]], "relaxed_in": "r²SCAN+rVV10", "starting_structure": "a measured one from the Crystallography Open Database"}, "values": {"filled_shells": {"C 2p": {"electrons_per_atom": 2.7, "centre_eV": -5.2, "lower_mark_eV": -9.5, "upper_mark_eV": -2.6}, "H 1s": {"electrons_per_atom": 0.7, "centre_eV": -4.86, "lower_mark_eV": -9.0, "upper_mark_eV": -3.0}, "P 3p": {"electrons_per_atom": 2.4, "centre_eV": -5.44, "lower_mark_eV": -10.8, "upper_mark_eV": -2.7}, "Se 4p": {"electrons_per_atom": 4.6, "centre_eV": -0.77, "lower_mark_eV": -4.0, "upper_mark_eV": -0.1}, "F 2p": {"electrons_per_atom": 5.1, "centre_eV": -6.82, "lower_mark_eV": -10.3, "upper_mark_eV": -4.6}}, "shares_within_0.3_eV_of_the_valence_band_top_percent": {"Se 4p": 85, "C 2p": 8, "H 1s": 1, "P 3p": 1, "F 2p": 1, "the rest": 4}, "shares_within_0.3_eV_of_the_conduction_band_bottom_percent": {"C 2p": 73, "F 2p": 11, "P 3p": 4, "Se 4p": 2, "H 1s": 1, "the rest": 9}, "shares_of_the_highest_filled_state_percent": {"Se 4p": 86, "C 2p": 8, "H 1s": 1, "F 2p": 1, "P 3p": 1, "the rest": 3}, "shares_of_the_lowest_empty_state_percent": {"C 2p": 73, "F 2p": 10, "P 3p": 4, "Se 4p": 3, "H 1s": 1, "the rest": 9}}, "ground_state": {"method": "r²SCAN+rVV10", "program": "our DFT code", "energy_above_hull_meV_per_atom": 234, "magnetic_order": "none"}, "notes_on_the_results": {"notes": ["What a shell has below the lowest energy that is counted, as in the 2s bands of N, O and F, is left out, so its count can be short. That limit may run through a band here, so the marks and centres of P 3p and F 2p may depend on it.", "The remaining notes are on the crystal's structure and ground state.", "Its volume ends 5% smaller than in the measured structure from which it began. The calculation leaves out thermal and zero-point expansion."]}, "run_times": {"this_property": ["Our DFT code, r²SCAN+rVV10 single point with density of states (60 atoms, 48 k-points, 360-point k-mesh for the density of states): 3.3 min on 16 vCPUs (Intel Xeon)."]}}